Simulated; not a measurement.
{"formula": "Cr2Pt9Sb", "space_group": "P4/mmm", "property": "magnetocrystalline anisotropy and orbital moments", "method": {"name": "r²SCAN with spin–orbit coupling, in the projected form, by second variation, summed by tetrahedra", "program": "dft", "known_error": "On 20 ferromagnetic metals in our tests, given their measured structures and orders, it had the measured easy direction for 16 and the anisotropy constant within a factor of two for 10, but another order can reverse its sign. r²SCAN has no unique form for spins that can tilt. On 60 random magnets with small cells, in the DFT code but with smearing, older PAW data and coarser k-meshes, the spin–orbit part in its multicollinear form, which we trust less, differed from the projected form's by a median of 21%, and had the other sign for 6. In the projected form, second variation came within 10% of self-consistent runs for 56 of the 58 of those that had both."}, "notes": ["These values belong to the calculated collinear order, which may well not be the real one, and another order would have others.", "The anisotropy field is 2K/M, the magnetic hardness is √(K/μ₀M²), and the bound on the energy product is for a coercivity as large as that field.", "With so heavy an element, second variation can be a third off a self-consistent result.", "The anisotropy is for 0 K, and includes the dipolar energy. We haven't tested the orbital moments against measurements.", "An element's sites are numbered as they come in the structure.", "The remaining notes are on the crystal's structure and ground state.", "r²SCAN puts the magnetic metals Cr, Fe and Co too low in energy beside many of their compounds, so one that has been made can seem unstable, most of all where that element is among its competing phases.", "r²SCAN can give a metal moments that are too large, or that the real one lacks, and can choose the wrong order."], "caution": "The crystal's structure or ground state is in some doubt; see the notes after the results.", "values": {"anisotropy_constant_MJ_per_m3": 3.58, "anisotropy_energy_meV_per_magnetic_atom": 2.1, "easy_axis": "c", "direction_is_clear_of_the_k_point_error": true, "anisotropy_field_T": 22, "magnetic_hardness_parameter": 5.1, "bound_on_the_energy_product_kJ_per_m3": 34, "spin_magnetisation_T": 0.42, "orbital_moments_μB": {"spins along c": {"Cr": 0.132, "Pt1": -0.007, "Pt2": 0.064, "Pt4": -0.011}, "spins along a": {"Cr": 0.136, "Pt1": 0.002, "Pt2": 0.08, "Pt4": -0.024}}}, "structure": {"cell": {"a": 3.944, "c": 11.897}, "sites": [["Cr", "2g", 0, 0, 0.3421], ["Pt", "1c", 0.5, 0.5, 0], ["Pt", "2e", 0, 0.5, 0.5], ["Pt", "2h", 0.5, 0.5, 0.3377], ["Pt", "4i", 0, 0.5, 0.1763], ["Sb", "1a", 0, 0, 0]], "relaxed_in": "r²SCAN", "starting_structure": "a calculated one from the Alexandria database"}, "ground_state": {"method": "r²SCAN", "program": "dft", "energy_above_hull_meV_per_atom": 36, "magnetic_order": "ferromagnetic", "kind_of_order_is_decided_in_this_method": false}, "notes_on_the_results": {"notes": ["Spin–orbit coupling is added to the collinear state by second variation. In r²SCAN the spin moments within atomic spheres are Cr 3.16 μB.", "The easy axis is c. Spins at right angles to it, along a, cost 2.07 meV per magnetic atom more, so K = 3.58 MJ/m³, to within about 0.19 from the k-points and how they are summed. Within the plane, a is easier than [110] by 0.32 meV per magnetic atom.", "In meV per magnetic atom, the energy along a less that along c is made of +2.09 from spin–orbit coupling in second variation with smearing, +0.00 from removing the smearing and −0.02 from the dipolar fields between the atoms (without a sample's shape). Half the change in each element's spin–orbit energy is Cr +0.03, Pt +1.96, Sb +0.17. That splits what two elements cause together equally between them, and would add up to the first part if second order were exact.", "Orbital moments are means over a site's atoms, projected on orthogonalised (Löwdin) atomic orbitals, in second variation, and positive where parallel to the atom's spin.", "The dipolar part is summed over the spin density of the run without spin–orbit coupling. It leaves out each atom's field on itself, taking an atom to be all the points that lie nearest to it.", "In its projected form, r²SCAN sees the spin density only along the direction that is being tested, so a tilt of the spins away from that direction has no exchange field.", "The finest k-mesh has 1,600 points. The directions' energies are summed on it by tetrahedra, which have no smearing but converge more slowly with the k-mesh. The density, the spin and orbital moments and the elements' shares have a Gaussian smearing of 0.1 eV. The PAW data and the cutoff, of 627 eV, are the defaults of the DFT code.", "The remaining notes are on the crystal's structure and ground state.", "The magnetic order is undecided, since the lowest states are too close to rank with confidence."]}, "run_times": {"this_property": ["r²SCAN single point (12 atoms, 200 k-points, spin-polarised): 87 s on 4 vCPUs (Intel Xeon).", "NumPy and SciPy, dipolar sum over the spin density: 15 s on 4 vCPUs (Intel Xeon).", "r²SCAN single point with force-theorem magnetic anisotropy, continued from the converged state (12 atoms, 200 k-points, 1,600-point k-mesh for the non-self-consistent bands, spin-polarised): 11 min on 4 vCPUs (Intel Xeon).", "Together these used 49 vCPU-minutes."]}}